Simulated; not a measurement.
{"formula": "Cd4OS3", "space_group": "Pmn2_1", "property": "Seebeck coefficient against doping and temperature", "of": {"carriers": "holes"}, "method": {"name": "Boltzmann equation at a constant relaxation time, on HSE06's bands with spin–orbit coupling, as our own script fitted them to its levels and r²SCAN's", "program": "The DFT code and BoltzTraP2 26.3.1", "known_error": "In our only tests with gaps over 1 eV in r²SCAN, on three oxides and TiCoSb, whose gaps reach 2.2 eV, it fell short of all 14 measured coefficients, typically by a third. Our checks add no k-points between the lines that a note describes, so a value can occasionally be off by several times what they show, above all where many bands cross near an edge, as in a supercell."}, "notes": ["Each mass is that of one parabolic band with as many holes and the same conductivity or Seebeck coefficient.", "The values without an axis are for grains of all orientations side by side.", "While one sign of carrier conducts, the coefficient depends on how the relaxation time changes with energy, and not on its length. The second set of values has scattering in proportion to the density of states, which in doped crystals missed measurements by more, nearly always falling short, and sometimes had the wrong sign.", "Doping only moves the Fermi level in the static crystal's bands, which is crude at 10²¹ per cm³. Phonon drag and polarons are left out, and whether the crystal can be so doped or so heated isn't calculated.", "The remaining notes are on the crystal's structure and ground state.", "The gap of an oxide of Zn, Cd, In or tetravalent Sn in r²SCAN is often half the real one."], "caution": "Some of these results are doubtful; see the notes after them.", "values": {"net_doping_per_cm3": [1e+18, 1e+19, 1e+20, 1e+21], "seebeck_coefficient_microvolt_per_K": {"300 K": [537, 343, 179, 82], "600 K": [683, 485, 296, 139], "900 K": [753, 555, 359, 180]}, "seebeck_coefficient_with_scattering_by_density_of_states_microvolt_per_K": {"300 K": [450, 255, null, 39], "600 K": [575, 378, 192, 73], "900 K": [653, 455, 263, 107]}, "seebeck_coefficient_by_axis_microvolt_per_K": {"a": {"300 K": [null, 318, 154, 74], "600 K": [657, 460, 273, 130], "900 K": [735, 537, 343, 171]}, "b": {"300 K": [581, 386, 212, 84], "600 K": [704, 506, 313, 139], "900 K": [760, 561, 364, 177]}, "c": {"300 K": [577, 382, 210, 90], "600 K": [714, 516, 323, 154], "900 K": [776, 577, 381, 195]}}, "conductivity_over_relaxation_time_1e18_per_ohm_m_s": {"300 K": [0.024, 0.24, 2.1, 16], "600 K": [0.018, 0.18, 1.8, 16], "900 K": [0.016, 0.16, 1.6, 14]}, "conductivity_over_relaxation_time_by_axis_1e18_per_ohm_m_s": {"a": {"300 K": [null, 0.44, 3.4, 21], "600 K": [0.027, 0.27, 2.5, 20], "900 K": [0.021, 0.21, 2.1, 18]}, "b": {"300 K": [0.015, 0.15, 1.5, 15], "600 K": [0.014, 0.14, 1.4, 14], "900 K": [0.013, 0.13, 1.3, 12]}, "c": {"300 K": [0.013, 0.13, 1.3, 13], "600 K": [0.013, 0.13, 1.3, 13], "900 K": [0.013, 0.13, 1.3, 13]}}, "undoped_seebeck_coefficient_microvolt_per_K": {"900 K": -796}, "undoped_seebeck_coefficient_with_scattering_by_density_of_states_microvolt_per_K": {"900 K": -974}, "undoped_seebeck_coefficient_by_axis_microvolt_per_K": {"a": {"900 K": -712}, "b": {"900 K": -826}, "c": {"900 K": -849}}, "undoped_conductivity_over_relaxation_time_1e18_per_ohm_m_s": {"900 K": 0.00011}, "undoped_conductivity_over_relaxation_time_by_axis_1e18_per_ohm_m_s": {"a": {"900 K": 0.00011}, "b": {"900 K": 0.00011}, "c": {"900 K": 0.00012}}, "undoped_carriers_of_each_sign_per_cm3": {"900 K": 710000000000000.0}, "fermi_level_below_the_valence_band_top_eV": {"300 K": [-0.1, -0.04, 0.04, 0.16], "600 K": [-0.27, -0.15, -0.02, 0.14], "900 K": [-0.47, -0.29, -0.11, 0.11]}, "conductivity_mass_in_electron_masses": {"300 K": [1.2, 1.2, 1.4, 1.7], "600 K": [1.5, 1.5, 1.6, 1.8], "900 K": [1.8, 1.8, 1.8, 2.0]}, "seebeck_mass_in_electron_masses": {"300 K": [1.4, 1.4, 1.7, 2.8], "600 K": [2.2, 2.2, 2.3, 2.8], "900 K": [2.5, 2.5, 2.5, 2.7]}, "highest_power_factor_over_relaxation_time_1e10_W_per_m_K2_s": {"300 K": 11, "600 K": 30, "900 K": 46}, "doping_at_that_power_factor_per_cm3": {"300 K": 1e+21, "600 K": 1e+21, "900 K": 1e+21}, "seebeck_coefficient_at_that_power_factor_microvolt_per_K": {"300 K": 83, "600 K": 139, "900 K": 180}, "with_a_coefficient_of_at_least_100_microvolt_per_K": {"highest_power_factor_over_relaxation_time_1e10_W_per_m_K2_s": {"300 K": 10}, "doping_at_that_power_factor_per_cm3": {"300 K": 6e+20}, "seebeck_coefficient_at_that_power_factor_microvolt_per_K": {"300 K": 101}}, "gap_of_these_bands_eV": 1.77}, "structure": {"cell": {"a": 8.03, "b": 6.96, "c": 6.507}, "sites": [["Cd", "2a", 0, 0.1262, 0], ["Cd", "2a", 0, 0.8214, 0.4485], ["Cd", "4b", 0.2285, 0.6793, 0.0023], ["O", "2a", 0, 0.8263, 0.1096], ["S", "2a", 0, 0.1543, 0.6091], ["S", "4b", 0.2465, 0.3294, 0.1117]], "relaxed_in": "r²SCAN", "starting_structure": "a calculated one from the Alexandria database"}, "ground_state": {"method": "r²SCAN", "program": "dft", "energy_above_hull_meV_per_atom": 37, "magnetic_order": "none"}, "notes_on_the_results": {"notes": ["The bands are r²SCAN's, corrected by a fit to HSE06's own levels at 36 k-points. Near the edges the fit misses a point that is left out of it by about 4 meV, on average.", "The bands have a gap of 1.77 eV, against a gap of 1.14 eV in r²SCAN with spin–orbit coupling.", "Within 0.3 eV of their top, the valence bands have maxima at Γ (one valley), at Γ (one valley, 0.06 eV lower), at Γ (one valley, 0.12 eV lower) and at the zone-boundary point k = (0, 0.5, 0) (one valley, 0.29 eV lower). Here k is in the reciprocal axes of the conventional cell. Valleys with a barrier of under 15 meV between them count as one. Where two bands cross, the interpolation can make the crossing look like a valley.", "The sums count the calculated bands' states within 1.2 eV of the band edges, with BoltzTraP2's limit on the Fermi function's argument (fd._FD_XMAX) set to 60. For the second set, our script finds the mean squared velocity at each energy in bins of 0.005 meV, on up to eight randomly shifted k-meshes.", "BoltzTraP2 interpolated the bands from 376 k-points that symmetry leaves distinct, and misses further points near the edges by about 1 meV. The crystal's lattice planes lie up to 8.0 Å apart, so each k-point near a band edge was put on a line of 12 across the zone, at right angles to those planes. As a check, the sums were repeated with lines of half as many, and with a Fourier series that is smoother from one line to the next, each time with other random shifts. That changes the given tables of Seebeck coefficients and conductivities by 5% or less, with a coefficient's size taken as at least 86 μV/K and at most 500. Any that it changes by over 5%, or doesn't give, is null, as is an axis's coefficient wherever its conductivity is. So is any mass or power factor that rests on one, or itself changes by over 10%, or whose best doping isn't settled.", "The undoped values hang on the gap, and the coefficient above all on the assumption that electrons and holes have the same relaxation time. At 900 K they hold only for a perfect crystal, since a real one's defects can outnumber so few carriers. At 300 and 600 K so few carriers cross the gap that they aren't given.", "The highest power factor is sought among the dopings of 10¹⁷ to 10²¹ per cm³ that give the coefficient the carriers' own sign, and leave the Fermi level within 0.5 eV of the gap. At 600 and 900 K it is still rising at one of those limits. At 300 K its coefficient is under 100 μV/K in size, so the carriers' own conduction of heat would leave a poor thermoelectric."]}, "run_times": {"this_property": ["r²SCAN+SOC single point with band energies, 6 runs (16 atoms, 36 k-points): from 28 s (bands at 6 k-points) to 66 s (bands at 53 k-points) on 16 vCPUs (Intel Xeon), summing to 4.7 min.", "Gaussian-process model of a hybrid's correction to the bands, 3 runs: 1 s each on 4 vCPUs (AMD EPYC), summing to 3 s.", "HSE06+SOC single point with band energies, 4 runs (16 atoms, 12 k-points, light settings): from 3.0 min (bands at 9 k-points) to 4.5 min (bands at 6 k-points) on 32 vCPUs (Intel Xeon), summing to 14 min.", "r²SCAN+SOC single point with band energies, 4 runs (16 atoms, 36 k-points): from 2.6 min to 6.4 min (both of those: bands at 72 k-points) on 16 vCPUs (Intel Xeon), summing to 18 min.", "BoltzTraP2, band interpolation and Boltzmann transport, 3 runs (16 atoms, 22 bands): from 22 s (376 irreducible k-points) to 38 s (257 irreducible k-points) on 4 vCPUs (AMD EPYC), summing to 92 s.", "BoltzTraP2, band interpolation and search for valleys (16 atoms, 22 bands, 93 irreducible k-points): 10 s on 4 vCPUs (AMD EPYC).", "Together these used 14 vCPU-hours."]}}